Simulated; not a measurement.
{"formula": "Ag3AuTe2", "space_group": "I4_132", "property": "lattice thermal conductivity", "of": {"temperature_K": 600}, "method": {"name": "the phonons' Boltzmann equation with three-phonon, four-phonon and isotope scattering, and wave-like tunnelling between branches, on forces from r²SCAN", "program": "The DFT code, phono3py 4.13 and FourPhonon 1.3, with our own scripts for the force constants", "known_error": "In our tests near 300 K, some in PBEsol, crystals that were too anharmonic for this method or had imaginary modes came out at 0.3 to 4 times the measured value."}, "notes": ["Wavevectors q are in the reciprocal axes of the conventional cell.", "The values leave out spin–orbit coupling.", "The remaining notes are on the crystal's structure and ground state.", "The ground state's band edges weren't searched for again with spin–orbit coupling, so its gap with that may be too wide. The ground state's two gaps alone don't show whether spin–orbit coupling has inverted the bands.", "r²SCAN puts Cu's and Ag's filled d levels too high, so such a compound's gap is typically 0.6 to 1.1 eV too narrow, and can close."], "caution": "Some of these results are doubtful; see the notes after them.", "values": {"conductivity_W_per_m_K": null}, "structure": {"cell": {"a": 10.468}, "sites": [["Ag", "24f", 0.3569, 0, 0.25], ["Au", "8a", 0.125, 0.125, 0.125], ["Te", "16e", 0.2705, 0.2705, 0.2705]], "relaxed_in": "r²SCAN", "starting_structure": "a measured one from the Crystallography Open Database"}, "ground_state": {"method": "r²SCAN", "program": "dft", "energy_above_hull_meV_per_atom": 1, "magnetic_order": "none"}, "notes_on_the_results": {"notes": ["The conductivity isn't settled, since in displacements as large as thermal motion's at 600 K the cubic forces are 45.4% of the harmonic ones, and we trust force constants of the lattice at rest only up to 30%. The fitted force constants give no imaginary phonon.", "Its phonons' widths are on average 77.9% of their frequencies, counting none as over 100%, where we trust this perturbation theory only up to 8%. Without four-phonon scattering, whose calculated rates are unsure once they are so high, the mean width would be 43.0%. The solution itself came to 0.20 W/(m K), as a mean over directions. That and the figures below may be far off, and count as no values. In our tests, crystals that were too anharmonic mostly came out at 0.4 to 0.9 times their measured conductivities, but CuI at 4 times. The force constants were fitted to the forces in 46 randomly displaced supercells, with Born charges found by perturbation theory with r²SCAN.", "The heat capacity is 1.73 MJ/(m³ K). In displacements as large as classical thermal motion's, the cubic forces are 45% of the harmonic ones. The strongest bonds set that figure, which says little of a loosely held atom. Over all the modes, most of which carry little heat, the phonons' widths are on average 77.9% of their frequencies, and would be 43.0% without four-phonon scattering. Four-phonon collisions make 52% of the scattering of those that carry the heat.", "Half of the heat is carried by phonons below 21 cm⁻¹, and nine tenths below 95, in a spectrum that reaches 183 and whose widest gap runs from 143 to 178. Half is carried by free paths of over 0.15 nm, in modes that hold 2.0% of the heat capacity. Half is carried by phonons that are faster than 0.76 km/s, and half by those that live longer than 0.27 ps. These medians follow whichever modes still carry the heat, so more scattering can raise them.", "By frequency, in steps of 20 cm⁻¹ from zero, the shares of the heat are 48, 20, 10, 6, 7 and 6%, with 2% above 120. By branch, counted from the lowest at each wavevector, the first 6 carry 14, 24, 10, 2, 3 and 3%, and the other 66 together 44%.", "These are the 8 modes with the largest shares of the heat on this mesh of 343 wavevectors, each with its number of equivalent wavevectors, its frequency, speed and lifetime, and their joint share: branch 2 at q = (1/7, 1/7, 0), ×12, 7 cm⁻¹, 1.0 km/s, 4.4 ps, 12.9%; branch 1 at q = (1/7, 1/7, 0), ×12, 6 cm⁻¹, 0.95 km/s, 3.0 ps, 7.6%; branch 3 at q = (1/7, 1/7, 0), ×12, 16 cm⁻¹, 2.3 km/s, 0.35 ps, 5.0%; branch 2 at q = (2/7, 1/7, 1/7), ×24, 12 cm⁻¹, 0.97 km/s, 1.2 ps, 4.9%; branch 1 at q = (2/7, 1/7, 1/7), ×24, 11 cm⁻¹, 0.90 km/s, 1.3 ps, 4.4%; branch 2 at q = (2/7, 0, 0), ×6, 11 cm⁻¹, 1.0 km/s, 2.2 ps, 2.6%; branch 3 at q = (3/7, 2/7, 1/7), ×48, 17 cm⁻¹, 0.76 km/s, 0.37 ps, 1.5%; branch 5 at q = (2/7, 0, 0), ×6, 22 cm⁻¹, 1.9 km/s, 0.31 ps, 1.4%. The modes nearest Γ also stand for the longer waves that the mesh misses, so their shares, and those of the lowest frequencies, depend on the mesh. The four-phonon rates are sampled at random, so the lifetime and share of a mode that is scattered mostly that way can be far off.", "It would be 12% higher without four-phonon scattering, the same with one isotope of each element, and the same by relaxation times. Tunnelling between modes gives 92% of it, or 0.18 W/(m K), which is left out of the shares of the heat above. In grains of 100 nm, whose walls scatter every phonon, it is 0.20 W/(m K), or 100% as much. That includes 0.18 W/(m K) of tunnelling, which was calculated again with the walls' scattering added to the modes' widths. Of the heat in those grains, tunnelling aside, half is carried below 22 cm⁻¹ and nine tenths below 96, and the lowest three branches carry 48%. Tunnelling isn't calculated again for the mean values without four-phonon scattering and with one isotope of each element, but is held at 0.18 W/(m K).", "By the fitted force constants, the lowest optical mode at Γ is 23 cm⁻¹, with 41% of its kinetic energy on Ag, 39% on Au and 20% on Te; and the lowest mode of the waves that double the cell, at H, is 12 cm⁻¹, with 53% of its kinetic energy on Ag, 30% on Au and 18% on Te. Under 40 cm⁻¹ the fit can be off by tens of cm⁻¹, and can hide a weak instability. A mode can be low because its atoms are heavy, so these shares needn't show which atom is held most loosely.", "At 600 K its phonons are strongly damped. Heat then also shifts their frequencies, which is left out, and can change the value by a third or more.", "A separate calculation of its harmonic spectrum, by frozen waves, found no imaginary mode at its own wavevectors.", "The remaining notes are on the crystal's structure and ground state.", "Learned potentials relaxed some other structures of this formula and put them higher, and DFT didn't calculate them, so one may still be lower."]}, "run_times": {"this_property": ["Drawing of randomly displaced supercells: 2 s on 4 vCPUs (AMD EPYC).", "r²SCAN single point, 50 runs: from 60 s (72 atoms, 32 k-points) to 3.1 min (120 atoms, 9 k-points) on 16 vCPUs, summing to 82 min.", "r²SCAN DFPT permittivity and Born charges with their ground state (24 atoms, 4×4×4 k-mesh, 7×7×7 k-mesh for the density and further k-points of its own for the field's response): 2.5 min on 16 vCPUs (AMD EPYC).", "phono3py and FourPhonon, phonon Boltzmann transport with three-phonon scattering and randomly sampled four-phonon processes, after a fit of force constants to given forces (24 atoms, 343 three-phonon q-points): 2.2 min on 16 vCPUs (AMD EPYC).", "Together these used 23 vCPU-hours."]}}